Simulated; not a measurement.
{"formula": "Mn2Fe2IrPtAl2", "space_group": "P-4m2", "property": "orbital make-up of the electronic states", "method": {"name": "r²SCAN, with Löwdin's projections of the states", "program": "our DFT code", "known_error": "In our tests on 61 crystals, our DFT code and VASP agreed within 0.05 eV on a centre and 1 point on a share nine times in ten, but another choice of orbitals often changes a share by 10 to 60% of itself, and typically moves a centre by 0.1 eV, or by 0.3 for an early metal's d and 0.7 for a metal's p."}, "notes": ["Our DFT code projects the states on free atoms' orbitals, made orthogonal by Löwdin's method, and our own script averages over energy, so counts and shares are approximate.", "A shell's centre is the mean energy of the middle 80% of its filled states, over all its element's atoms, and its marks are the means around their 10% and 90% points. Its count includes its share of the bonds, so a formally empty shell has one too.", "Energies are from the Fermi level, and states are counted down to −12 eV, or −17 for Al 3p. A shell may have gaps between its marks, so its centre is a mean and needn't be a level. Weight in a distant band can pull a mark far out, and the centre too.", "Densities of states are of both spins, and are converged to about 5%, except beside narrow peaks and in dips. Those at the Fermi level are averaged over about 0.1 eV, so beside a steep edge they take in its tail.", "The rest of the states lies in shells that aren't named, such as most elements' outer s, or in no orbital, as between the atoms. Most metals' empty p shells aren't projected on, so their neighbours' counts and shares take in part of that weight.", "These states are calculated without spin–orbit coupling, which would split Ir 5d and Pt 5d.", "The remaining notes are on the crystal's structure and ground state.", "r²SCAN puts the magnetic metals Cr, Fe and Co too low in energy beside many of their compounds, so one that has been made can seem unstable, most of all where that element is among its competing phases.", "r²SCAN can give a metal moments that are too large, or that the real one lacks, and can choose the wrong order."], "caution": "The crystal's structure or ground state is in some doubt; see the notes after the results.", "structure": {"cell": {"a": 4.062, "c": 6.568}, "sites": [["Mn", "2g", 0, 0.5, 0.2461], ["Fe", "1a", 0, 0, 0], ["Fe", "1c", 0.5, 0.5, 0.5], ["Ir", "1b", 0.5, 0.5, 0], ["Pt", "1d", 0, 0, 0.5], ["Al", "2g", 0, 0.5, 0.7533]], "relaxed_in": "r²SCAN", "starting_structure": "a calculated one from the Open Quantum Materials Database"}, "values": {"filled_shells": {"Mn 3d": {"electrons_per_atom": 5.6, "centre_eV": -3.04, "lower_mark_eV": -5.2, "upper_mark_eV": -1.1}, "Fe 3d": {"electrons_per_atom": 6.8, "centre_eV": -2.43, "lower_mark_eV": -4.6, "upper_mark_eV": -0.5}, "Ir 5d": {"electrons_per_atom": 8.2, "centre_eV": -3.4, "lower_mark_eV": -5.4, "upper_mark_eV": -1.2}, "Pt 5d": {"electrons_per_atom": 9.0, "centre_eV": -4.33, "lower_mark_eV": -5.9, "upper_mark_eV": -2.0}, "Al 3p": {"electrons_per_atom": 2.6, "centre_eV": -3.98, "lower_mark_eV": -7.0, "upper_mark_eV": -0.9}}, "states_at_the_fermi_level_per_eV_per_atom": 0.41, "mean_states_per_eV_per_atom_in_ranges_from_the_fermi_level": {"−1.5 to 0 eV": 0.71, "−0.3 to 0 eV": 0.57, "0 to 0.3 eV": 0.37, "0 to 1.5 eV": 0.54}, "shares_at_the_fermi_level_percent": {"Fe 3d": 41, "Mn 3d": 18, "Ir 5d": 12, "Al 3p": 11, "Pt 5d": 6, "the rest": 11}, "states_at_the_fermi_level_per_eV_per_atom_of_its_element": {"Mn 3d": 0.3, "Fe 3d": 0.68, "Ir 5d": 0.39, "Pt 5d": 0.2, "Al 3p": 0.19}}, "ground_state": {"method": "r²SCAN", "program": "our DFT code", "energy_above_hull_meV_per_atom": 108, "magnetic_order": "ferrimagnetic"}, "notes_on_the_results": {"notes": ["Within 1.5 eV of the Fermi level the density of states, per eV and atom and averaged over about 0.1 eV, is highest (1.19) at −0.65 eV. It stays above half of that from −0.93 to −0.18 eV. Within 1.5 eV of the Fermi level it is lowest (0.32) at +0.25 eV.", "The remaining notes are on the crystal's structure and ground state.", "A non-collinear magnetic order, of which none was calculated, is likely to be lower.", "In its magnetic order, a distortion shifts atoms by up to 0.02 Å, which is averaged out in the structure that is given."]}, "run_times": {"this_property": ["Our DFT code, r²SCAN single point with density of states (8 atoms, 486 k-points, 2,560-point k-mesh for the density of states, spin-polarised): 96 s on 16 vCPUs (Intel Xeon)."]}}